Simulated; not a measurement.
{"formula": "Hf3TiO8", "space_group": "I-42m", "property": "point defect", "of": {"defect": "interstitial O"}, "method": {"name": "HSE06 supercell at one k-point, with the atoms held where r²SCAN left them after a search in PBEsol, and corrected for its size", "program": "VASP 6.6.1, with our DFT code for the band gap and the permittivities, and pydefect 0.10.1 for the correction", "known_error": "This sort of defect wasn't checked systematically, but donors' levels deeper than 0.1 eV were 0.3 eV from measured ones on average, and anion vacancies' 0.5 eV."}, "notes": ["Charges from +4 to −2 were calculated, in a supercell of 60 atoms whose images lie 9.5 Å apart. There, at one mean-value k-point, away from Γ, VASP relaxed 23 defect structures with PBEsol, and then, with r²SCAN, the best at each charge that the defect held. A relaxation stops, often at its first step in the second functional, once it is predicted to gain under 4 meV more in the first or 8 meV in the second, and that gain is counted. One that runs out of steps may have up to 50 meV left. The size correction (after Kumagai and Oba) uses a static permittivity of 17 to 56 by axis.", "VASP then ran HSE06 on seven of the defect's structures and on the perfect cell, with the atoms held. Those are the states that were stable in r²SCAN or might become so, and the hybrid hasn't tested any other charge. The valence-band top is the perfect cell's highest level, moved by r²SCAN's step from its k-point to the true top, and the gap of 5.2 eV is HSE06's by our DFT code. These values leave out spin–orbit coupling, which hardly changes the ground state's gap.", "Each charge's spin was chosen in PBEsol, at a k-point that splits degenerate levels, so a higher one may be the true one. Only its likeliest places were calculated, so a lower one may have been missed. Only the nearest neighbours are listed, so longer bonds may be left out.", "In such a compound of Ti, HSE06's gap may be too wide as well as too narrow, and the levels' depths err with it.", "The remaining notes are on the crystal's structure and ground state.", "In a wide-gap oxide of Ti, V, Nb, Ta, Mo or W, the gap in r²SCAN is typically 0 to 15% below the measured edge of absorption, by our tests."], "caution": "Some of these results are doubtful; see the notes after them.", "structure": {"cell": {"a": 5.012, "c": 10.408}, "sites": [["Hf", "2a", 0, 0, 0], ["Hf", "4d", 0, 0.5, 0.25], ["Ti", "2b", 0, 0, 0.5], ["O", "8i", 0.208, 0.208, 0.1572], ["O", "8i", 0.2238, 0.2238, 0.4084]], "relaxed_in": "r²SCAN", "starting_structure": "an ordered model of a disordered alloy, made by putting other elements into a structure from the Materials Project or the Crystallography Open Database and relaxing it with the learned potential PET-OMat"}, "values": {"host_band_gap_eV": 5.16, "stable_charges": null, "transition_levels": [{"charges": "+3/0", "above_valence_band_eV": null, "below_conduction_band_eV": null}, {"charges": "0/-2", "above_valence_band_eV": 2.52, "below_conduction_band_eV": 2.64}]}, "ground_state": {"method": "r²SCAN", "program": "our DFT code", "energy_above_hull_meV_per_atom": 35, "magnetic_order": "none"}, "repeats": [{"of": "the study of a defect in HSE06", "report": ["Where the record gives no value, any figure that this repeat has for it isn't a value either.", "Our DFT code repeated one HSE06 run for each charge that counts, on the structure that was picked from VASP's runs, with its own PAW files. Counting from the valence-band top, it has (+3/0) at 1.10 eV (1.08 eV); (0/−2) at 2.53 eV (2.52 eV). VASP's values are in brackets. The gap, the step from the supercell's k-point to the true valence-band top and the permittivity weren't repeated. Our DFT code's orbitals weren't examined, so VASP's runs decide which states count.", "The repeat doesn't remove any doubt that the notes give."], "run_times": {"this_calculation": ["Our DFT code, HSE06 single point, 8 runs (1 k-point): from 35 s (60 atoms) to 82 s (61 atoms, spin-polarised, charged cell) on 16 vCPUs (AMD EPYC), summing to 7.0 min.", "pydefect, finite-size charge corrections, 6 runs: 2 to 3 s each on 4 vCPUs (AMD EPYC), summing to 13 s.", "Our DFT code, r²SCAN single point with band energies (12 atoms, 147 k-points, bands at 26 k-points): 18 s on 4 vCPUs (AMD EPYC).", "Together these used 1.9 vCPU-hours."]}}], "notes_on_the_results": {"notes": ["The study in r²SCAN has these doubts. At a charge of +4, but for the move of the valence-band top to HSE06's, holes are bound hardly more deeply than in the perfect crystal, if at all, and may lie on the host. So that charge isn't counted. The closed shell at a charge of +2 came out unstable beside a stable open one, from whose structure it wasn't started. So a lower form or spin of it may have been missed, and its energy and levels aren't settled. Whether a charge more positive than +3 is stable isn't known, since that turns on an energy that this method can't give. The hybrid ran only on its structures, so a level beside a charge of +4 and +2 isn't settled here either.", "As the Fermi level rises through the gap, the defect's charge seems to go from +3 to 0, then −2. (+3/0) isn't settled, and came out 1.08 eV above the valence-band top and 4.07 eV below the conduction-band bottom. It takes more than one electron at once (negative U), and there the charge +2 lies 0.12 eV higher and +1 lies 0.33 eV higher. (0/−2) lies 2.52 eV above the valence-band top and 2.64 eV below the conduction-band bottom. It takes more than one electron at once (negative U), and there the charge −1 lies 0.31 eV higher.", "Counting from the valence-band top, the study from r²SCAN's energies, in the same gap, has (+4/+3) at 0.23 eV; (+3/0) at 1.01 eV; (0/−2) at 2.39 eV. Not all of that study's levels are settled.", "At a charge of −2, it has 1 Ti at 1.94 Å, 2 Hf at 2.09 to 2.14 Å and 2 O at 2.26 to 2.35 Å, and one O atom has moved 1.2 Å away from it. At a charge of 0, it has 1 O at 1.48 Å. At a charge of +3, with one unpaired electron and 76% of the atoms' spin on two O, it has 1 O at 1.36 Å, and one O atom has moved 1.4 Å away from it.", "At a charge of +3, HSE06 leaves a force of 1.5 eV/Å, net of any in the perfect cell, on an atom, so that state might gain up to some tenths of an eV by relaxing."]}, "run_times": {"this_property": ["Our DFT code, HSE06 single point with band energies (12 atoms, 75 k-points, bands at 5 k-points): 58 s on 16 vCPUs (AMD EPYC).", "Our DFT code, r²SCAN single point with band energies (12 atoms, 147 k-points, bands at 4 k-points): 11 s on 4 vCPUs (AMD EPYC).", "Our DFT code, r²SCAN DFPT Γ-point phonons, permittivity and Born charges with their ground state (12 atoms, 75 k-points, 75-point k-mesh for the density and further k-points of its own for the field's response): 20 s on 16 vCPUs (AMD EPYC).", "Our DFT code, r²SCAN DFPT Γ-point phonons with their ground state (12 atoms, 288 k-points): 49 s on 16 vCPUs (AMD EPYC).", "pydefect, finite-size charge corrections, 30 runs: 1 to 4 s each on 4 vCPUs, summing to 66 s.", "Its runs, timed or not, include those on the perfect crystal, and the semilocal search for the defect's structures."]}}